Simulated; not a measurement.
{"formula": "NaBa4Sb3O12", "space_group": "Im-3m", "property": "point defect", "of": {"defect": "Ba on Na's site"}, "method": {"name": "HSE06 supercell at one k-point, with the atoms held where r²SCAN left them after a search in PBEsol, and corrected for its size", "program": "VASP 6.6.1, with our DFT code for the band gap and the permittivities, and pydefect 0.10.1 for the correction"}, "notes": ["Charges from +1 to −1 were calculated, in a supercell of 80 atoms whose images lie 11.7 Å apart. There, at one mean-value k-point, away from Γ, VASP relaxed nine defect structures with PBEsol, and then, with r²SCAN, the best at each charge that the defect held. A relaxation stops, often at its first step in the second functional, once it is predicted to gain under 4 meV more in the first or 8 meV in the second, and that gain is counted. One that runs out of steps may have up to 50 meV left. The size correction (after Kumagai and Oba) uses a static permittivity of 23.", "Only the nearest neighbours are listed, so longer bonds may be left out.", "The remaining notes are on the crystal's structure and ground state.", "The gap in r²SCAN is typically 20 to 30% too narrow, by our tests."], "caution": "Some of these results are doubtful; see the notes after them.", "values": {"host_band_gap_eV": 3.58, "stable_charges": [1, 0], "further_charges_may_be_stable": true, "transition_levels": [{"charges": "+1/0", "above_valence_band_eV": 3.58, "below_conduction_band_eV": 0.0, "kind": "shallow donor"}]}, "structure": {"cell": {"a": 8.3}, "sites": [["Na", "2a", 0, 0, 0], ["Ba", "8c", 0.25, 0.25, 0.25], ["Sb", "6b", 0, 0.5, 0.5], ["O", "12d", 0.25, 0, 0.5], ["O", "12e", 0.2724, 0, 0]], "relaxed_in": "r²SCAN", "starting_structure": "a measured one from the Crystallography Open Database"}, "ground_state": {"method": "r²SCAN", "program": "our DFT code", "energy_above_hull_meV_per_atom": 0, "magnetic_order": "none"}, "notes_on_the_results": {"notes": ["VASP then ran HSE06 on two of the defect's structures and on the perfect cell, with the atoms held. Those are the states that were stable in r²SCAN or might become so, and the hybrid hasn't tested any other charge. The valence-band top is the perfect cell's highest level, moved by r²SCAN's step from its k-point to the true top, and the gap of 3.6 eV is HSE06's by our DFT code. These values leave out spin–orbit coupling, which hardly changes the ground state's gap.", "As the Fermi level rises through the gap, the defect's charge goes from +1 to 0. (+1/0) is shallow: no deeper state of its electron was found, and a hydrogen-like model with a calculated band mass of 0.37 free-electron masses binds it by under 0.01 eV. No negative state was found to be stable in the gap.", "Counting from the valence-band top, the study from r²SCAN's energies, in the same gap, has (+1/0) shallow, under 0.01 eV from the conduction-band bottom by a hydrogen-like model.", "At a charge of +1, it has 6 O at 2.38 Å, where Na had 6 O at 2.26 Å.", "In HSE06 some of the charge is in a band at a charge of 0, so that state is left out.", "At a charge of −1 the extra electrons spread widely from each of the search's usual starting structures that settled in PBEsol, whose conduction band lies too low. So three distorted starting structures were relaxed again at a k-point where that band lies 0.58 eV higher. None gave a settled structure with those electrons localised in the gap. A DX centre isn't ruled out.", "These further numbers aren't settled. A state at a charge of 0 isn't counted, since some of the charge is in a band. If it is counted, then by HSE06's own states, at +1 and 0, (+1/0) lies 0.50 eV inside the conduction band. The energy of so spread an electron depends on the cell. At its one k-point, the perfect crystal's lowest empty level lies 0.47 eV above the conduction-band bottom, and the electron gains up to 0.11 eV by exchange with itself.", "A shallow level's depth isn't the hybrid's own, since the model takes its mass and permittivity from the study in r²SCAN. HSE06 often makes so wide a gap too narrow, by a few tenths of an eV or, in the widest, by over 2 eV, so levels may lie further from one edge or both than is given, and one just inside the true gap may be missed."], "on_the_method": {"known_error": "This sort of defect wasn't checked systematically, but donors' levels deeper than 0.1 eV were 0.3 eV from measured ones on average, and anion vacancies' 0.5 eV."}}, "run_times": {"this_property": ["Our DFT code, r²SCAN single point (20 atoms, 32 k-points): 13 s on 4 vCPUs (Intel Xeon).", "Our DFT code, HSE06 single point (20 atoms, 32 k-points): 36 s on 16 vCPUs (Intel Xeon).", "Our DFT code, r²SCAN single point with band energies (20 atoms, 4×4×4 k-mesh, bands at 4 k-points): 13 s on 4 vCPUs (Intel Xeon).", "Our DFT code, r²SCAN DFPT Γ-point phonons, permittivity and Born charges with their ground state (20 atoms, 4×4×4 k-mesh, further k-points of its own for the field's response): 60 s on 16 vCPUs (Intel Xeon).", "pydefect, finite-size charge corrections, 10 runs: 2 to 3 s each on 4 vCPUs, summing to 21 s.", "Its runs, timed or not, include those on the perfect crystal, and the semilocal search for the defect's structures."]}}